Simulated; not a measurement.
{"material": "amorphous SiO₂/largely crystalline HfO₂ with an oxide layer of 75% Zr and 25% Nb", "family": "dipole layers between amorphous silica and largely crystalline hafnia", "design": {"dopant": "Nb", "codopant": "Zr", "share": 75}, "added_cations_1e14_per_cm2": {"Nb": 1.81, "Zr": 5.44}, "method": "Learned potentials made this structure. NEP89 quenched the two films, and PET-MAD relaxed them, and then, with every mass set to 25 u, melted the middle of the stack at 5000 K, held it at 3200 K for 4.5 ps, cooled it to 1400 K in 9 ps and then to 100 K, and relaxed it. r²SCAN at 500 eV (PAW, Γ point, dipole correction) then relaxed it for up to 12 steps, towards 0.12 eV/Å. Atoms tagged 0 stayed where the potentials put them, and those tagged 2 moved as one body. The undoped stacks' and crystalline oxides' values were calculated beforehand in the DFT code, with the same PAW files. A threshold shift is the vacuum step of a blank, which is the same stack with a layer of HfO₂, less this stack's.", "check_against_measurements": "This method missed its check: for six elements, differences between mean shifts were 0.32 V off, where 0.25 was allowed and predicting no change gives 0.44. That supports a large change's direction, and not its size. The other quantities are unchecked. No measured shift was compared for Nb. No measured shift was compared for Zr.", "limits": "There is no silicon channel, gate metal or fixed charge, and the layer was put at the interface by hand. The potentials have no explicit long-range electrostatics. PET-MAD's energies favour large dipoles more than r²SCAN's do, so it probably exaggerates differences between layers. The slab's free faces can set its gap. The melt's height is fixed by an assumed volume for each oxide, which the added thickness mostly repeats.", "note": "This is one small glass. Its step scatters from glass to glass by 0.6 to 1.2 V, depending on the layer, so only the mean of many is a prediction. A state's shares are as the DFT code divides it among the atoms, and another division would give other shares.", "zero_of_the_shifts": "The blank only adds HfO₂ to HfO₂, which should shift nothing, yet its vacuum step lies 0.26 ± 0.05 V from that of the stack with no layer, for an unknown cause. So the zero of these shifts is unsure by about that much, and those from the blank were mostly more negative than the measured ones. This layer's mean shift is negative from the blank and positive from the stack with no layer, so the calculation doesn't show which way it moves a threshold.", "threshold_shift_of_all_cells_V": {"mean": -0.087, "standard_error": 0.065, "cells": 128, "mean_from_the_stack_with_no_layer": 0.178}, "r2SCAN": {"vacuum_step_hafnia_less_silica_eV": -1.113, "slab_gap_eV": 3.941, "highest_filled_state_shares": {"Si": 0.01, "O": 0.95, "Hf": 0.02, "Nb": 0.01, "Zr": 0.01}, "lowest_empty_state_shares": {"Si": 0.01, "O": 0.33, "Hf": 0.01, "Nb": 0.53, "Zr": 0.12}, "threshold_shift_V": -0.682, "largest_force_left_eV_per_angstrom": 0.093, "dopants": {"Nb": {"effective_coordination_number": 4.86, "oxygen_bond_angstrom": 1.944, "share_of_its_oxygens_on_Si": 0.36, "share_of_its_oxygens_on_Hf": 0.27}, "Zr": {"effective_coordination_number": 5.01, "oxygen_bond_angstrom": 2.061, "share_of_its_oxygens_on_Si": 0.35, "share_of_its_oxygens_on_Hf": 0.42}}, "Si_O_Si_bridges": 40, "oxygens_on_one_Si": 15, "O_O_bonds": 0}, "structure_from_the_learned_potentials": {"cell_angstrom": [10.5, 10.5, 29.0], "elements": "Si O O Si O O Si O O O O O O O O O O O Si Si O Si O O O O Si Si O O Si O O Si Si O Si O Si Si O O O O Si Si O O O O O O O Si Si O O O Si Si Si O O Si O O O Si O O O Si O O O O Hf O O O O Hf O O O O Hf O O O O O O Hf O Hf O O Hf O O O O Hf Hf Hf Hf Hf O Hf Hf Hf Hf O Hf Hf Hf O Hf O O O O Hf O Hf O O O O O O O O O O Hf O O Hf O Hf O O O Nb Zr O O O O O Nb O O O O O O Zr O Zr O O Zr O O Zr Zr", "tags": "0010011010001101100100001001101110110010011110000110110111001001011101011112112111121122221212222122122211212111212211221112211122121222112221121111111111111111111111111", "positions_angstrom": [[9.808, 4.388, 5.927], [6.827, 3.411, 7.72], [9.291, 6.635, 11.937], [0.954, 9.727, 6.374], [6.502, 7.398, 5.378], [4.723, 6.607, 9.935], [3.004, 4.487, 9.076], [2.878, 5.903, 8.282], [8.575, 7.493, 9.7], [0.759, 0.532, 5.388], [5.803, 4.938, 5.93], [9.678, 7.114, 7.382], [4.574, 5.487, 12.679], [2.201, 1.677, 11.661], [9.866, 4.404, 7.541], [2.984, 8.319, 9.088], [7.06, 5.317, 12.909], [4.779, 7.23, 7.215], [6.358, 0.833, 6.362], [9.91, 0.277, 10.744], [8.28, 4.0, 5.532], [10.03, 7.358, 5.819], [0.396, 3.266, 5.434], [7.738, 0.859, 7.261], [6.663, 4.702, 9.972], [0.888, 8.255, 5.693], [6.811, 3.658, 6.124], [9.651, 7.809, 10.919], [2.64, 9.684, 11.197], [4.859, 0.7, 7.078], [0.078, 3.951, 8.857], [2.85, 7.157, 11.596], [6.646, 0.542, 11.666], [3.263, 0.778, 7.512], [5.889, 3.579, 9.066], [3.111, 4.702, 10.66], [3.914, 7.117, 8.558], [10.159, 9.804, 7.396], [6.501, 2.135, 11.523], [6.037, 6.415, 6.573], [4.265, 3.652, 8.539], [0.776, 3.351, 13.149], [5.85, 2.287, 10.031], [9.86, 4.194, 10.183], [3.929, 5.974, 11.31], [0.844, 1.93, 6.239], [7.196, 6.24, 7.732], [6.655, 10.052, 5.381], [10.175, 5.834, 5.252], [1.619, 3.654, 8.777], [4.413, 4.49, 15.47], [2.39, 1.992, 6.802], [0.686, 7.859, 10.361], [2.295, 0.587, 10.464], [7.415, 8.677, 5.775], [9.387, 9.36, 11.363], [0.989, 4.987, 15.248], [3.184, 0.93, 9.142], [9.21, 0.554, 7.908], [8.287, 7.394, 8.15], [0.002, 4.036, 14.408], [6.299, 2.237, 5.517], [8.869, 8.301, 5.131], [2.257, 8.243, 10.573], [10.222, 1.77, 7.438], [2.485, 2.798, 16.488], [10.168, 1.211, 12.027], [4.028, 3.122, 16.299], [7.6, 8.695, 7.418], [8.911, 0.644, 9.497], [2.43, 9.941, 7.042], [1.006, 1.789, 12.811], [4.829, 3.04, 17.751], [6.46, 0.659, 16.685], [2.731, 5.624, 20.144], [6.253, 9.064, 23.858], [6.333, 4.226, 18.528], [7.674, 8.242, 13.409], [2.754, 9.067, 23.86], [6.252, 2.792, 19.93], [8.03, 10.304, 18.54], [9.977, 9.748, 18.31], [4.441, 0.299, 18.256], [4.499, 6.661, 21.855], [8.019, 5.435, 18.271], [5.614, 2.884, 12.716], [4.498, 2.664, 23.432], [9.751, 6.625, 23.817], [1.001, 9.386, 22.046], [2.751, 3.812, 23.869], [6.194, 5.483, 20.217], [6.249, 1.371, 23.802], [9.275, 4.861, 13.825], [2.752, 0.001, 22.326], [0.993, 1.416, 21.847], [6.253, 0.002, 22.33], [4.497, 1.411, 21.846], [2.979, 10.112, 16.309], [9.752, 0.006, 22.332], [9.753, 9.069, 23.864], [0.619, 5.667, 18.043], [4.502, 9.384, 22.041], [8.002, 1.415, 21.85], [4.503, 7.918, 23.436], [1.07, 1.802, 19.736], [7.982, 1.516, 19.752], [0.999, 2.664, 23.437], [9.703, 4.151, 18.606], [6.246, 3.812, 23.859], [1.01, 6.862, 19.686], [0.985, 6.632, 16.287], [8.029, 6.794, 19.79], [8.004, 7.918, 23.437], [6.512, 7.998, 19.453], [6.249, 5.252, 22.336], [2.75, 5.253, 22.342], [4.355, 6.767, 19.731], [6.404, 6.2, 15.204], [1.002, 7.92, 23.442], [9.749, 1.373, 23.807], [0.454, 2.76, 17.997], [2.778, 2.787, 19.822], [2.625, 8.095, 19.986], [9.751, 5.255, 22.343], [8.004, 6.664, 21.854], [2.772, 9.506, 18.489], [1.068, 8.3, 17.914], [8.02, 2.852, 18.026], [8.002, 4.138, 22.049], [8.005, 9.386, 22.044], [9.814, 5.508, 20.238], [2.752, 6.625, 23.813], [9.596, 8.002, 19.461], [2.747, 1.37, 23.797], [1.0, 4.139, 22.054], [6.254, 6.622, 23.807], [6.136, 9.629, 18.299], [4.308, 8.154, 18.213], [4.497, 4.135, 22.044], [7.999, 2.666, 23.436], [9.749, 3.815, 23.869], [4.423, 1.737, 19.727], [1.227, 0.398, 18.17], [0.997, 6.666, 21.859], [5.065, 9.986, 14.041], [5.774, 4.349, 13.952], [8.032, 1.784, 15.927], [7.924, 2.902, 11.628], [2.761, 0.257, 20.192], [9.716, 7.191, 15.564], [5.714, 8.802, 16.382], [2.916, 7.064, 15.927], [4.708, 0.052, 15.751], [6.2, 0.28, 20.18], [6.957, 3.394, 15.114], [9.647, 2.829, 20.13], [0.798, 0.301, 9.887], [1.266, 1.063, 14.233], [4.972, 5.718, 18.011], [4.805, 6.894, 16.348], [9.674, 0.458, 16.652], [0.981, 1.51, 16.212], [9.906, 0.286, 20.093], [8.012, 0.756, 14.298], [6.943, 10.012, 13.302], [9.964, 2.842, 15.452], [4.542, 1.888, 15.35], [8.171, 4.814, 11.311], [8.248, 6.594, 14.281]]}, "structure_after_r2SCAN": {"cell_angstrom": [10.5, 10.5, 29.0], "elements": "Si O O Si O O Si O O O O O O O O O O O Si Si O Si O O O O Si Si O O Si O O Si Si O Si O Si Si O O O O Si Si O O O O O O O Si Si O O O Si Si Si O O Si O O O Si O O O Si O O O O Hf O O O O Hf O O O O Hf O O O O O O Hf O Hf O O Hf O O O O Hf Hf Hf Hf Hf O Hf Hf Hf Hf O Hf Hf Hf O Hf O O O O Hf O Hf O O O O O O O O O O Hf O O Hf O Hf O O O Nb Zr O O O O O Nb O O O O O O Zr O Zr O O Zr O O Zr Zr", "tags": "0010011010001101100100001001101110110010011110000110110111001001011101011112112111121122221212222122122211212111212211221112211122121222112221121111111111111111111111111", "positions_angstrom": [[9.808, 4.388, 5.927], [6.827, 3.411, 7.72], [9.241, 6.639, 11.943], [0.954, 9.727, 6.374], [6.502, 7.398, 5.378], [4.706, 6.597, 9.938], [2.998, 4.48, 9.052], [2.878, 5.903, 8.282], [8.565, 7.508, 9.695], [0.759, 0.532, 5.388], [5.803, 4.938, 5.93], [9.678, 7.114, 7.382], [4.465, 5.467, 12.668], [2.224, 1.713, 11.525], [9.866, 4.404, 7.541], [2.97, 8.31, 9.086], [6.917, 5.251, 12.744], [4.779, 7.23, 7.215], [6.358, 0.833, 6.362], [9.911, 0.248, 10.704], [8.28, 4.0, 5.532], [10.03, 7.358, 5.819], [0.396, 3.266, 5.434], [7.738, 0.859, 7.261], [6.673, 4.65, 9.981], [0.888, 8.255, 5.693], [6.811, 3.658, 6.124], [9.628, 7.799, 10.917], [2.596, 9.672, 11.188], [4.859, 0.7, 7.078], [0.087, 3.91, 8.834], [2.823, 7.162, 11.588], [6.541, 0.428, 11.474], [3.263, 0.778, 7.512], [5.886, 3.571, 9.048], [3.056, 4.704, 10.635], [3.914, 7.117, 8.558], [10.159, 9.804, 7.396], [6.453, 2.035, 11.402], [6.037, 6.415, 6.573], [4.265, 3.652, 8.539], [0.793, 3.371, 12.971], [5.831, 2.223, 9.916], [9.894, 4.149, 10.174], [3.875, 5.967, 11.285], [0.844, 1.93, 6.239], [7.196, 6.24, 7.732], [6.655, 10.052, 5.381], [10.175, 5.834, 5.252], [1.626, 3.643, 8.726], [4.28, 4.482, 15.279], [2.39, 1.992, 6.802], [0.661, 7.81, 10.35], [2.287, 0.555, 10.408], [7.415, 8.677, 5.775], [9.408, 9.35, 11.364], [0.765, 4.98, 15.032], [3.209, 0.902, 9.128], [9.21, 0.554, 7.908], [8.287, 7.394, 8.15], [-0.123, 3.964, 14.174], [6.299, 2.237, 5.517], [8.869, 8.301, 5.131], [2.222, 8.231, 10.557], [10.222, 1.77, 7.438], [2.314, 2.801, 16.23], [10.172, 1.25, 11.916], [3.857, 3.103, 16.062], [7.6, 8.695, 7.418], [8.89, 0.612, 9.486], [2.43, 9.941, 7.042], [1.028, 1.813, 12.65], [4.654, 2.985, 17.506], [6.28, 0.604, 16.354], [2.578, 5.58, 19.81], [6.097, 9.035, 23.527], [6.19, 4.185, 18.208], [7.376, 8.123, 13.182], [2.599, 9.038, 23.529], [6.109, 2.764, 19.622], [7.88, 10.3, 18.19], [9.814, 9.697, 18.01], [4.271, 0.258, 17.907], [4.344, 6.633, 21.524], [7.878, 5.379, 17.938], [5.544, 2.794, 12.565], [4.342, 2.635, 23.101], [9.596, 6.596, 23.486], [0.846, 9.357, 21.715], [2.596, 3.783, 23.538], [6.057, 5.456, 19.886], [6.093, 1.342, 23.471], [9.117, 4.706, 13.526], [2.596, -0.028, 21.995], [0.838, 1.387, 21.516], [6.098, -0.027, 21.998], [4.342, 1.382, 21.515], [2.714, 10.16, 16.025], [9.597, -0.023, 22.001], [9.597, 9.04, 23.533], [0.468, 5.63, 17.729], [4.347, 9.355, 21.71], [7.846, 1.386, 21.519], [4.348, 7.889, 23.105], [0.911, 1.769, 19.437], [7.833, 1.488, 19.429], [0.843, 2.635, 23.106], [9.558, 4.103, 18.279], [6.091, 3.784, 23.528], [0.854, 6.812, 19.366], [0.828, 6.648, 16.007], [7.88, 6.74, 19.454], [7.849, 7.889, 23.106], [6.418, 7.959, 19.026], [6.094, 5.223, 22.004], [2.594, 5.224, 22.011], [4.193, 6.715, 19.402], [6.317, 6.124, 15.036], [0.846, 7.891, 23.11], [9.594, 1.344, 23.476], [0.288, 2.691, 17.692], [2.618, 2.741, 19.513], [2.466, 8.049, 19.668], [9.596, 5.226, 22.012], [7.849, 6.635, 21.523], [2.618, 9.461, 18.188], [0.923, 8.253, 17.594], [7.879, 2.79, 17.725], [7.847, 4.109, 21.718], [7.85, 9.358, 21.713], [9.665, 5.469, 19.909], [2.596, 6.596, 23.482], [9.443, 7.958, 19.136], [2.592, 1.342, 23.466], [0.845, 4.11, 21.723], [6.099, 6.593, 23.476], [5.99, 9.621, 17.942], [4.162, 8.114, 17.892], [4.341, 4.106, 21.713], [7.844, 2.637, 23.105], [9.593, 3.786, 23.538], [4.272, 1.705, 19.396], [1.054, 0.333, 17.917], [0.842, 6.638, 21.528], [4.751, 10.029, 13.717], [5.675, 4.268, 13.803], [7.919, 1.672, 15.66], [7.9, 2.75, 11.544], [2.632, 0.216, 19.873], [9.563, 7.226, 15.291], [5.478, 8.803, 16.003], [2.758, 7.041, 15.608], [4.46, 0.041, 15.448], [6.03, 0.241, 19.828], [6.861, 3.335, 14.974], [9.493, 2.808, 19.826], [0.793, 0.253, 9.827], [1.288, 1.028, 14.023], [4.809, 5.67, 17.714], [4.641, 6.848, 16.045], [9.565, 0.357, 16.32], [0.891, 1.409, 15.968], [9.728, 0.252, 19.784], [7.829, 0.666, 14.021], [6.686, 9.909, 13.114], [9.854, 2.736, 15.157], [4.398, 1.905, 15.092], [8.208, 4.664, 11.327], [8.127, 6.548, 14.042]]}, "run_times": ["melt and quench of 2 cells with the learned potential PET-MAD, 64 runs (169 atoms): 2,537 to 5,374 s each on 4 vCPUs (AMD EPYC, Intel Xeon).", "r²SCAN relaxation, 128 runs (169 atoms): 93 to 1,081 s each on 16 vCPUs (AMD EPYC, Intel Xeon).", "HSE06 single point, 4 runs (169 atoms): 486 to 819 s each on 16 vCPUs (AMD EPYC, Intel Xeon)."]}